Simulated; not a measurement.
{"material": "amorphous Si₅₅N₂₂H₁₇O₆ at 2.617 g/cm³", "family": "covalent amorphous films", "design": {"base": "Si", "second": "O", "second_percent": 6, "third": "H", "third_percent": 17, "fourth": "N", "fourth_percent": 22, "packing": 105}, "nominal_atomic_percent": {"H": 17.0, "N": 22.0, "O": 6.0, "Si": 55.0}, "method": "One cell of this glass, which learned potentials quenched from the melt and DFT then relaxed. One cell's values scatter about the glass's. Springs hindered gas molecules from forming while it was hot, and where there is Si they also hinder any O from bonding to C or H. The density is an input. So fast a quench leaves far more dangling bonds than a real film has, and the composition may really crystallise or unmix. VASP then calculated the cells in r²SCAN+rVV10 at one k-point, without spin. A learned potential proposes how the ions follow a strain or a field, and directions in which it slides are pinned. That can leave one cell's modulus a fifth too high. The moduli are Voigt's averages, an upper bound. Neighbours are counted within 0.4 Å of the sum of their covalent radii but not across four-membered rings, and their means are over the atoms other than hydrogen. The mean bond length averages each kind of bond's median, and leaves out bonds to hydrogen. The formation energy is from the elements' crystals and molecules, with no correction. The electrons' responses are plain r²SCAN's. The spectrum is of independent electrons on a finer mesh, with the empty bands raised by HSE06's shift. The index is at 633 nm, from ε∞ in a finite field, with that spectrum's dispersion.", "check_against_measurements": {"summary": "Against measurements on deposited films, at their measured densities, this method's mean error, and its root-mean-square error in a change, were: Young's modulus 15% high and 31% (9 cases, and 4 with no value); index 31% high and 76% (10 cases, and 7 with no value); dielectric constant κ 4% low and 23% (13 cases, and 1 with no value). Over amorphous materials of all sorts, they were 1% high and 2% for 50 bond lengths, and 1% high and 13% for 53 coordination numbers. The index did no better than predicting no change. No formation energy or thermal conductivity was compared.", "properties": {"Young's modulus": {"bar": "missed, with an error in a change of 31%, against a bar of 22% and 143% for predicting no change", "least_change_taken_as_resolved": "37%"}, "dielectric constant κ": {"bar": "missed, with an error in a change of 23%, against a bar of 15% and 40% for predicting no change", "least_change_taken_as_resolved": "27%"}, "mean bond length": {"bar": "missed, with an error in a change of 2.7% among films, against a bar of 2% and 22% for predicting no change", "least_change_taken_as_resolved": "4%"}, "mean coordination number": {"bar": "missed, with an error in a change of 13% (15% among films), against a bar of 10% and 69% for predicting no change", "least_change_taken_as_resolved": "17%"}}, "failed": {"refractive index": "an error in a change of 76%, against a bar of 3.5% and 18% for predicting no change"}}, "atoms_in_the_cell": {"H": 20, "N": 24, "O": 6, "Si": 61}, "density_g_per_cm3": 2.617, "youngs_modulus_gpa": 143.523, "mean_coordination": 3.67, "mean_bond_length_angstrom": 2.009, "formation_energy_ev_per_atom": -0.455, "pressure_gpa": 6.119, "bulk_modulus_gpa": 106.35, "shear_modulus_gpa": 56.28, "failures": [], "structure_from_the_learned_potential": {"cubic_cell_side_angstrom": 11.117, "positions_angstrom": {"H": [[9.664, 6.802, 1.108], [9.956, 3.62, 0.749], [6.727, 1.54, 3.314], [6.56, 9.069, 8.483], [2.934, 7.516, 5.56], [10.995, 4.091, 4.836], [11.107, 10.121, 4.773], [7.102, 4.75, 0.293], [4.506, 3.69, 8.918], [7.848, 8.051, 1.132], [5.095, 7.322, 8.713], [7.838, 8.251, 3.19], [3.928, 2.678, 5.708], [6.647, 9.905, 1.87], [2.412, 2.55, 6.953], [10.331, 2.846, 10.205], [4.493, 4.631, 5.649], [2.325, 5.131, 5.133], [1.122, 5.5, 0.743], [9.012, 9.617, 6.937]], "N": [[8.46, 5.484, 7.55], [2.232, 0.595, 2.317], [0.529, 1.752, 8.447], [1.718, 6.707, 9.553], [9.781, 6.782, 5.647], [0.678, 8.511, 6.375], [0.146, 8.731, 10.607], [7.245, 7.709, 6.458], [8.775, 0.885, 8.721], [1.496, 4.289, 9.419], [7.51, 5.411, 4.831], [0.935, 7.075, 4.026], [4.217, 6.842, 1.317], [2.79, 3.215, 1.49], [8.542, 9.486, 10.13], [2.083, 9.318, 8.59], [1.057, 1.937, 0.014], [1.547, 0.075, 6.548], [4.051, 9.653, 1.893], [5.747, 8.708, 10.915], [2.351, 9.66, 4.249], [9.911, 7.6, 8.405], [7.472, 6.942, 9.826], [10.668, 10.213, 8.323]], "O": [[3.069, 2.215, 9.394], [0.542, 5.84, 7.22], [3.107, 5.578, 7.469], [9.628, 5.306, 9.952], [2.984, 8.637, 10.879], [1.371, 9.188, 1.79]], "Si": [[9.202, 1.414, 5.125], [7.119, 3.494, 10.599], [10.846, 0.831, 0.154], [3.672, 1.711, 4.626], [10.467, 0.657, 9.0], [3.52, 10.245, 8.695], [6.367, 10.842, 5.928], [1.984, 5.675, 3.802], [7.449, 8.308, 10.872], [5.954, 0.722, 9.667], [5.496, 9.518, 9.403], [1.561, 1.618, 3.609], [10.32, 7.181, 4.035], [8.201, 6.323, 6.086], [2.012, 5.411, 10.67], [0.944, 9.846, 7.426], [5.846, 6.331, 9.575], [5.994, 1.836, 0.652], [9.012, 3.823, 7.45], [9.248, 3.697, 9.725], [2.461, 1.587, 0.958], [8.852, 6.357, 8.969], [7.121, 6.073, 3.211], [4.271, 8.438, 0.717], [5.828, 4.265, 8.547], [8.112, 0.087, 10.171], [10.597, 3.089, 5.872], [4.484, 3.56, 1.182], [5.504, 7.582, 6.17], [8.923, 9.03, 3.847], [4.292, 5.588, 0.09], [4.536, 9.674, 6.65], [0.109, 9.747, 0.892], [5.646, 0.713, 3.96], [4.038, 6.361, 2.985], [2.512, 10.034, 2.568], [8.554, 2.553, 3.188], [4.616, 5.499, 6.847], [10.775, 0.22, 4.018], [7.986, 9.216, 5.965], [7.981, 1.06, 7.192], [10.212, 3.908, 2.175], [10.053, 8.998, 9.382], [6.869, 3.109, 6.802], [9.542, 10.464, 2.243], [9.334, 6.024, 2.328], [1.442, 3.718, 2.585], [6.999, 3.775, 4.547], [8.644, 1.163, 1.131], [10.798, 7.209, 6.938], [5.532, 1.31, 7.457], [1.485, 2.605, 9.587], [1.752, 8.215, 5.02], [1.71, 8.329, 9.929], [1.719, 5.579, 8.285], [2.884, 10.801, 5.48], [1.173, 1.765, 6.855], [3.694, 0.91, 10.202], [5.515, 9.84, 2.819], [5.374, 4.431, 3.075], [5.57, 7.77, 3.888]]}}, "structure_relaxed_by_dft": {"cubic_cell_side_angstrom": 11.117, "positions_angstrom": {"H": [[9.694, 6.839, 1.13], [9.929, 3.596, 0.725], [6.661, 1.573, 3.339], [6.568, 9.044, 8.483], [2.938, 7.497, 5.567], [10.959, 4.09, 4.808], [0.01, 10.093, 4.729], [7.212, 4.658, 0.441], [4.53, 3.709, 8.914], [7.907, 8.089, 1.198], [5.118, 7.383, 8.783], [7.819, 8.251, 3.325], [3.957, 2.723, 5.672], [6.671, 9.971, 1.886], [2.462, 2.511, 6.924], [10.335, 2.837, 10.218], [4.345, 4.821, 5.395], [2.193, 5.037, 5.104], [1.22, 5.44, 0.773], [8.968, 9.653, 6.995]], "N": [[8.464, 5.505, 7.571], [2.24, 0.575, 2.29], [0.51, 1.76, 8.424], [1.72, 6.683, 9.553], [9.758, 6.792, 5.645], [0.673, 8.507, 6.366], [0.133, 8.733, 10.617], [7.225, 7.716, 6.483], [8.767, 0.888, 8.696], [1.504, 4.278, 9.411], [7.498, 5.439, 4.834], [0.927, 7.057, 4.014], [4.244, 6.81, 1.312], [2.822, 3.162, 1.428], [8.546, 9.507, 10.156], [2.051, 9.277, 8.594], [1.047, 1.891, 11.106], [1.552, 0.077, 6.541], [4.041, 9.627, 1.881], [5.784, 8.725, 10.967], [2.361, 9.65, 4.247], [9.912, 7.616, 8.416], [7.502, 6.938, 9.882], [10.672, 10.222, 8.323]], "O": [[3.028, 2.18, 9.334], [0.486, 5.833, 7.233], [3.041, 5.589, 7.397], [9.678, 5.308, 9.946], [2.976, 8.584, 10.883], [1.347, 9.189, 1.793]], "Si": [[9.259, 1.414, 5.155], [7.092, 3.545, 10.545], [10.786, 0.847, 0.173], [3.669, 1.705, 4.648], [10.455, 0.665, 8.986], [3.519, 10.122, 8.774], [6.322, 10.835, 5.949], [1.979, 5.649, 3.772], [7.48, 8.305, 10.934], [5.925, 0.723, 9.648], [5.54, 9.507, 9.44], [1.584, 1.63, 3.568], [10.312, 7.166, 4.036], [8.183, 6.334, 6.106], [2.07, 5.387, 10.656], [0.941, 9.843, 7.42], [5.879, 6.325, 9.556], [6.084, 1.829, 0.657], [9.036, 3.853, 7.466], [9.253, 3.701, 9.76], [2.483, 1.532, 0.9], [8.868, 6.365, 8.994], [7.102, 6.107, 3.211], [4.281, 8.408, 0.71], [5.786, 4.356, 8.43], [8.107, 0.113, 10.163], [10.624, 3.126, 5.896], [4.529, 3.535, 1.157], [5.48, 7.587, 6.177], [8.956, 9.034, 3.907], [4.356, 5.569, 0.062], [4.5, 9.66, 6.703], [0.085, 9.752, 0.902], [5.612, 0.702, 3.955], [4.041, 6.355, 2.991], [2.51, 10.017, 2.562], [8.596, 2.575, 3.211], [4.542, 5.475, 6.718], [10.818, 0.223, 4.019], [7.971, 9.224, 6.0], [7.963, 1.046, 7.166], [10.229, 3.917, 2.136], [10.046, 9.013, 9.388], [6.925, 3.122, 6.793], [9.516, 10.474, 2.275], [9.319, 6.025, 2.316], [1.468, 3.709, 2.511], [6.996, 3.797, 4.537], [8.561, 1.163, 1.174], [10.774, 7.218, 6.939], [5.526, 1.382, 7.444], [1.462, 2.601, 9.576], [1.755, 8.191, 5.017], [1.686, 8.295, 9.946], [1.693, 5.572, 8.268], [2.908, 10.777, 5.492], [1.191, 1.768, 6.844], [3.663, 0.872, 10.115], [5.508, 9.847, 2.793], [5.385, 4.446, 3.051], [5.556, 7.801, 3.885]]}}, "run_times": ["melt and quenches on learned NEPs in LAMMPS, and an anneal on PET-MAD-S 1.6, 6 runs (111 to 117 atoms): 4,384 to 7,324 s each on 4 vCPUs (AMD EPYC).", "r²SCAN+rVV10 relaxation in VASP, 6 runs (111 to 117 atoms): 231 to 1,169 s each on 16 vCPUs (AMD EPYC, Intel Xeon).", "r²SCAN response to a field in VASP, 3 runs (113 to 117 atoms): 1,859 to 2,714 s each on 16 vCPUs (AMD EPYC).", "r²SCAN+rVV10 force constants in VASP, 3 runs (113 to 117 atoms): 490 to 625 s each on 16 vCPUs (AMD EPYC, Intel Xeon).", "r²SCAN+rVV10 elastic constants in VASP, 6 runs (111 to 117 atoms): 604 to 1,529 s each on 16 vCPUs (AMD EPYC, Intel Xeon).", "HSE06 levels in VASP, 4 runs (113 to 117 atoms): 100 to 170 s each on 16 vCPUs (AMD EPYC, Intel Xeon).", "r²SCAN optical spectrum in VASP, 4 runs (113 to 117 atoms): 345 to 509 s each on 16 vCPUs (AMD EPYC, Intel Xeon).", "r²SCAN response to a field in VASP, with no result: 64 s on 16 vCPUs (AMD EPYC)."]}